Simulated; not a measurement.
{"formula": "LaMgNiSn2", "space_group": "P4/nmm", "property": "surface energy and work function", "of": {"face": "(1 0 0)", "termination": "LaMgNiSn2, with LaMgNiSn2 at 2.27 Å beneath it as cut"}, "method": {"name": "r²SCAN on a slab", "program": "dft", "known_error": "In our r²SCAN tests, work functions were 0.2 eV too low on average and up to 0.7 (37 faces of 16 crystals), and five elements' mean surface energies within 21% of measurement; compounds' are untested."}, "notes": ["The slab has no spin, so any moment that Ni would take up at the face is left out.", "The surface stress is rough: in our test on one face of a metal, it went from 0.8 to 1.9 N/m with the mesh and the thickness.", "The cut breaks 11.8 La–Sn (3.39 to 3.45 Å), 7.9 La–Ni (3.46 Å), 3.9 La–Mg (3.83 Å), 3.9 Mg–Mg (3.22 Å), 3.9 Mg–Sn (2.93 Å) and 3.9 Ni–Sn (2.59 Å) bonds per nm², for the two new faces together.", "The slab is bare and stoichiometric. A learned potential (PET-OMat) chose its cut and starting positions, from which r²SCAN relaxed it. A reconstruction may have been missed, and no other thickness was tried.", "The values leave out spin–orbit coupling."], "values": {"surface_energy_J_per_m2": 1.05, "work_function_eV": 3.96, "tensile_surface_stress_averaged_over_directions_N_per_m": 0.9, "outer_atoms_move_out_from_slab_middle_A": {"La": -0.21, "Mg": 0.06, "Ni": -0.18, "Sn": 0.14}}, "structure": {"origin_choice": 2, "cell": {"a": 4.548, "c": 11.197}, "sites": [["La", "2c", 0.25, 0.25, 0.2751], ["Mg", "2a", 0.75, 0.25, 0], ["Ni", "2c", 0.25, 0.25, 0.6103], ["Sn", "2b", 0.75, 0.25, 0.5], ["Sn", "2c", 0.25, 0.25, 0.8355]], "relaxed_in": "r²SCAN", "starting_structure": "a guess, made by putting other elements into another crystal's structure, and relaxing or resizing it with learned potentials", "slab": {"atoms": 30, "thickness_A": 13.6, "surface_cell": {"a": 4.55, "b": 11.2, "gamma": 90.0}}}, "ground_state": {"method": "r²SCAN", "program": "dft", "energy_above_hull_meV_per_atom": 0, "magnetic_order": "none"}, "run_times": {"this_property": ["The learned potential PET-OMat, first guess at the structure, which DFT may not use (10 atoms): 8 s on 4 vCPUs (AMD EPYC).", "The learned potential PET-OMat, screening and relaxations of candidate slabs, 3 runs (at most 112 atoms): from 23 s (1 face) to 3.0 min (13 faces) on 16 vCPUs (AMD EPYC), summing to 3.9 min.", "r²SCAN relaxation in a fixed cell, 5 runs (cell with vacuum): from 8 s (10 atoms, 64 k-points, 5 steps) to 1.8 min (40 atoms, 18 k-points, 6 steps) on 16 vCPUs, summing to 3.5 min.", "r²SCAN single point, 8 runs: from 19 s (10 atoms, 864 k-points) to 87 s (40 atoms, 45 k-points, cell with vacuum) on 16 vCPUs, summing to 5.7 min.", "r²SCAN single point (10 atoms, 144 k-points, cell with vacuum): 62 s on 4 vCPUs (Intel Xeon).", "Together these used 3.6 vCPU-hours.", "These runs were for 5 cuts of its faces together."]}}